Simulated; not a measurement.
{"material": "amorphous Ti₈₃Ta₁₇ oxide", "nominal_atomic_percent": {"O": 67.59, "Ta": 5.51, "Ti": 26.9}, "how_its_cells_were_made": "The learned potential PET-MAD-S 1.6 cooled 6 melts of about 101 atoms (starting temperature 2700 to 3300 K) at 59 to 73 K/ps, with its pressure corrected to DFT's, to 45% of their starting temperature, and then to 300 K in a few ps. VASP, in r²SCAN+rVV10 without spin, then relaxed each glass's atoms and volume at 0 K. Springs kept the hot anions from pairing. So fast a quench leaves more disorder than a real glass has, and the composition may really crystallise or unmix.", "cell": "Number 2 of 5. One cell's values scatter about the glass's.", "atoms_in_the_cell": {"O": 66, "Ta": 4, "Ti": 28}, "structure": {"method": "A learned potential's quench, last relaxed in r²SCAN+rVV10 by our DFT code.", "cubic_cell_side_angstrom": 10.294, "positions_angstrom": {"O": [[0.46, 6.42, 3.95], [1.38, 10.09, 6.68], [3.48, 8.69, 2.55], [6.57, 9.32, 4.24], [7.63, 4.34, 3.33], [9.92, 8.32, 6.09], [1.36, 8.6, 0.85], [7.27, 1.85, 4.22], [3.12, 1.23, 7.93], [5.11, 3.36, 3.63], [5.46, 5.85, 9.16], [7.75, 0.53, 2.1], [1.11, 3.22, 10.17], [7.77, 6.08, 8.2], [4.63, 4.58, 5.83], [1.99, 7.98, 5.54], [7.23, 0.28, 9.61], [8.38, 0.36, 6.89], [9.23, 8.44, 1.74], [3.39, 5.46, 3.53], [7.49, 4.5, 0.61], [0.9, 8.7, 3.24], [4.8, 9.38, 0.13], [9.39, 5.34, 5.47], [10.13, 5.86, 7.7], [6.13, 8.13, 8.72], [1.99, 5.52, 6.2], [0.65, 8.04, 8.57], [7.69, 6.96, 0.31], [4.81, 0.69, 2.51], [3.86, 7.03, 0.34], [2.33, 0.55, 0.43], [4.09, 9.73, 5.43], [0.23, 1.53, 5.39], [6.47, 8.84, 1.63], [6.42, 2.39, 1.3], [2.99, 8.73, 8.63], [6.87, 8.13, 6.5], [4.93, 7.48, 4.02], [2.06, 6.41, 1.67], [3.99, 3.64, 8.39], [2.68, 2.5, 2.57], [8.61, 8.7, 8.6], [2.0, 0.36, 3.96], [0.18, 0.62, 8.98], [2.23, 5.6, 9.14], [9.44, 5.57, 2.12], [5.56, 2.32, 6.24], [4.36, 7.23, 6.82], [7.77, 7.17, 3.48], [6.82, 5.57, 5.96], [2.72, 2.51, 5.36], [5.67, 6.29, 1.82], [9.15, 3.85, 8.7], [0.58, 0.97, 2.05], [1.14, 3.98, 4.07], [6.61, 2.9, 8.59], [8.09, 3.19, 6.14], [4.18, 4.06, 0.92], [4.77, 1.47, 10.0], [1.13, 3.21, 7.46], [5.41, 0.19, 7.77], [9.03, 2.19, 0.67], [0.14, 6.48, 0.07], [9.59, 2.77, 3.26], [9.17, 10.05, 4.24]], "Ta": [[5.78, 7.6, 0.21], [0.37, 7.15, 2.09], [2.96, 4.47, 5.05], [6.16, 0.42, 0.82]], "Ti": [[3.23, 8.66, 6.65], [1.98, 7.39, 9.87], [1.97, 9.89, 2.15], [8.63, 1.46, 5.46], [5.96, 6.63, 7.49], [1.82, 1.71, 6.7], [7.48, 5.71, 1.93], [7.87, 3.13, 9.85], [8.51, 4.83, 7.03], [9.1, 7.02, 9.16], [9.69, 4.67, 3.76], [6.17, 3.62, 5.2], [3.95, 4.88, 9.65], [0.53, 6.69, 5.86], [1.2, 2.12, 3.56], [7.88, 2.38, 2.57], [3.54, 0.12, 9.43], [3.83, 6.78, 2.41], [0.77, 4.35, 8.76], [5.06, 2.16, 8.01], [8.07, 9.15, 2.88], [0.48, 1.57, 0.25], [6.97, 9.67, 7.84], [6.57, 7.45, 4.79], [4.77, 9.51, 3.78], [0.6, 9.6, 4.89], [10.15, 9.49, 7.86], [4.45, 2.67, 2.13]]}}, "density": {"method": "The volume that VASP's r²SCAN+rVV10 gave after the learned potential's quench.", "known_error": "It was 4% from the measured density (root mean square) in 45 oxide glasses and dense films.", "g_per_cm3": 4.75}, "thermal_conductivity": {"method": "Calculated by the harmonic theory of Allen and Feldman, in r²SCAN+rVV10 without spin, by our plane-wave PAW DFT code. That relaxed the cell's atoms again at its volume, to 0.003 eV/Å, and found its force constants by perturbation theory, at 500 eV and Γ. They were interpolated to 4×4×4 wavevectors, with the long-ranged forces of the Born charges. A mode's diffusivity sums its couplings to the others by the heat flux, and we gave that sum's delta function a Gaussian's standard deviation of 1.3 meV, which is four spacings of the lower half of the modes. The modes have Bose–Einstein statistics, and the structure is frozen at every temperature. Anharmonicity, the long free paths of sound waves, any electrons' heat and a film's interfaces are left out.", "known_error": "It usually reads low, and it failed its check on films. For about 55 bulk oxide glasses at room temperature, it gave a median 0.8 of the measured value, and 0.65 to 1.1 for eight in ten. About a quarter of those were measured as diffusivities, which we multiplied by our own heat capacities. For 19 oxide and nitride films the median was 0.8 too, but that range was 0.5 to 1.6, and it predicted the changes between one laboratory's films no better than assuming none. In–Zn and In–Ga–Zn oxides read 0.45 to 0.75, and no oxide of Hf or Zr could be checked. Other temperatures are nearly unchecked, and the cold values can be much lower still, as Si₃N₄'s was at 100 K.", "at_300_k_w_per_m_k": 1.19, "along_x_y_and_z_at_300_k_w_per_m_k": [1.13, 1.18, 1.26], "by_temperature_w_per_m_k": {"100 K": 0.52, "150 K": 0.775, "200 K": 0.962, "250 K": 1.1, "300 K": 1.19, "400 K": 1.31, "500 K": 1.38, "600 K": 1.42}}, "dielectric_response": {"method": "Perturbation theory in r²SCAN+rVV10 by our DFT code, on a shifted 2×2×2 mesh, with the ions' part from the harmonic modes at Γ. One soft mode can dominate that part in a cell.", "known_error": "These weren't themselves checked against measurements. In 356 oxide cells both constants were a median 2% above those of a method in VASP, whose static constant erred by about 25% against measured oxides. That one was 1.6 to 1.8 times too high for five of nine films with much La or Zr, and only 0.4 to 0.6 of the four highest measured constants, those of Nb₂O₅, SrTa₂O₆, LaLuO₃ and a bismuth borate.", "electronic_dielectric_constant": 5.82, "static_dielectric_constant": 41.5, "mean_born_charges_e": {"O": -2.71, "Ta": 6.38, "Ti": 5.47}}, "notes_on_the_results": {"remarks": ["One melt gave no relaxation. The relaxation stalled."]}, "run_times": ["r²SCAN+rVV10 relaxation, perturbation theory with a field and Allen–Feldman sums in our DFT code (98 atoms): 442 s on 16 vCPUs (AMD EPYC)."]}